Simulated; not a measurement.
{"material": "amorphous SiO₂/largely crystalline HfO₂ with an oxide layer of 75% Nb and 25% Ca", "family": "dipole layers between amorphous silica and largely crystalline hafnia", "design": {"dopant": "Ca", "codopant": "Nb", "share": 75}, "added_cations_1e14_per_cm2": {"Ca": 1.81, "Nb": 5.44}, "method": "Learned potentials made this structure. NEP89 quenched the two films, and PET-MAD relaxed them, and then, with every mass set to 25 u, melted the middle of the stack at 5000 K, held it at 3200 K for 4.5 ps, cooled it to 1400 K in 9 ps and then to 100 K, and relaxed it. r²SCAN at 500 eV (PAW, Γ point, dipole correction) then relaxed it for up to 12 steps, towards 0.12 eV/Å. Atoms tagged 0 stayed where the potentials put them, and those tagged 2 moved as one body. The undoped stacks' and crystalline oxides' values were calculated beforehand in the DFT code, with the same PAW files. A threshold shift is the vacuum step of a blank, which is the same stack with a layer of HfO₂, less this stack's.", "check_against_measurements": "This method missed its check: for six elements, differences between mean shifts were 0.32 V off, where 0.25 was allowed and predicting no change gives 0.44. That supports a large change's direction, and not its size. The other quantities are unchecked. No measured shift was compared for Ca. No measured shift was compared for Nb.", "limits": "There is no silicon channel, gate metal or fixed charge, and the layer was put at the interface by hand. The potentials have no explicit long-range electrostatics. PET-MAD's energies favour large dipoles more than r²SCAN's do, so it probably exaggerates differences between layers. The slab's free faces can set its gap. The melt's height is fixed by an assumed volume for each oxide, which the added thickness mostly repeats.", "note": "This is one small glass. Its step scatters from glass to glass by 0.6 to 1.2 V, depending on the layer, so only the mean of many is a prediction. A state's shares are as the DFT code divides it among the atoms, and another division would give other shares.", "zero_of_the_shifts": "The blank only adds HfO₂ to HfO₂, which should shift nothing, yet its vacuum step lies 0.26 ± 0.05 V from that of the stack with no layer, for an unknown cause. So the zero of these shifts is unsure by about that much, and those from the blank were mostly more negative than the measured ones.", "threshold_shift_of_all_cells_V": {"mean": -0.289, "standard_error": 0.073, "cells": 126, "mean_from_the_stack_with_no_layer": -0.029}, "r2SCAN": {"vacuum_step_hafnia_less_silica_eV": 0.079, "slab_gap_eV": 3.24, "highest_filled_state_shares": {"O": 0.96, "Si": 0.0, "Hf": 0.02, "Ca": 0.01, "Nb": 0.01}, "lowest_empty_state_shares": {"O": 0.33, "Si": 0.0, "Hf": 0.06, "Ca": 0.01, "Nb": 0.6}, "threshold_shift_V": -1.775, "largest_force_left_eV_per_angstrom": 0.116, "dopants": {"Ca": {"effective_coordination_number": 5.3, "oxygen_bond_angstrom": 2.344, "share_of_its_oxygens_on_Si": 0.17, "share_of_its_oxygens_on_Hf": 0.42}, "Nb": {"effective_coordination_number": 4.73, "oxygen_bond_angstrom": 1.922, "share_of_its_oxygens_on_Si": 0.24, "share_of_its_oxygens_on_Hf": 0.48}}, "Si_O_Si_bridges": 44, "oxygens_on_one_Si": 7, "O_O_bonds": 0}, "structure_from_the_learned_potentials": {"cell_angstrom": [10.5, 10.5, 30.0], "elements": "O O O O O Si Si O O O O O O O Si O O Si O O O Si Si Si Si O O Si O O O Si O Si O O O O O O O Si O O O Si O Si O O Si Si O O Si O Si O O Si Si O O O Si O Si O O Si O Si O O O O Hf Hf O Hf Hf O O O O O O O O Hf O O Hf Hf O Hf O Hf Hf O O O Hf O Hf Hf O Hf O Hf O O O O Hf O Hf Hf O Hf O Hf O Hf O O O O O O O O O O O O O O O Hf Hf Hf O O Ca O O O Nb O Nb Ca O O O O O O Nb O O Nb Nb O O O O Nb O", "tags": "0001000011000001111000010111010011111001001001101011111011010011100111102112122122111112222121222111112112221121221212221112111222121122212121121111111111111111111111111", "positions_angstrom": [[8.595, 2.858, 5.464], [7.49, 2.323, 7.774], [4.572, 2.184, 8.059], [7.601, 7.277, 13.347], [8.938, 7.068, 8.715], [7.246, 3.088, 6.365], [4.482, 1.883, 6.469], [7.182, 4.684, 6.648], [7.538, 3.564, 12.059], [4.985, 10.476, 9.569], [0.291, 10.341, 8.129], [3.583, 8.041, 6.012], [9.866, 8.601, 6.422], [5.073, 6.066, 6.576], [10.054, 2.414, 6.066], [10.146, 4.256, 11.927], [1.247, 5.417, 10.217], [4.847, 1.595, 9.54], [3.513, 2.092, 10.312], [5.875, 2.416, 5.785], [7.478, 7.368, 6.614], [3.532, 6.531, 6.616], [8.811, 2.454, 8.696], [6.158, 0.105, 14.023], [6.568, 6.095, 7.151], [8.781, 3.689, 9.698], [2.778, 9.722, 10.792], [3.355, 2.53, 11.853], [2.935, 6.519, 8.137], [5.592, 6.03, 11.51], [10.207, 0.818, 5.728], [3.209, 9.513, 6.6], [2.183, 3.597, 11.982], [10.084, 9.395, 11.949], [0.666, 0.098, 12.188], [3.028, 1.176, 12.661], [8.998, 1.136, 9.624], [2.65, 5.409, 5.802], [6.499, 6.269, 8.772], [6.115, 2.142, 10.406], [4.184, 0.282, 6.224], [2.167, 3.931, 6.343], [3.806, 5.139, 9.849], [8.343, 9.506, 8.241], [10.048, 2.59, 7.676], [7.799, 6.861, 9.871], [3.869, 2.225, 16.736], [9.527, 10.202, 9.138], [8.336, 5.816, 10.925], [0.786, 3.398, 5.64], [4.861, 6.321, 10.183], [2.274, 10.312, 12.229], [9.994, 9.239, 10.33], [4.46, 7.848, 9.904], [1.151, 4.834, 11.781], [2.064, 4.099, 7.978], [3.839, 9.331, 9.649], [2.57, 9.173, 13.319], [1.741, 9.798, 6.004], [8.706, 4.28, 11.197], [8.673, 8.107, 7.446], [3.147, 9.31, 8.202], [0.162, 8.092, 12.695], [6.019, 9.36, 12.907], [7.329, 8.544, 12.377], [3.262, 2.797, 5.939], [2.335, 5.307, 9.048], [7.27, 8.109, 10.751], [6.497, 1.38, 13.043], [6.28, 2.549, 11.988], [8.565, 9.619, 12.432], [0.245, 10.005, 6.538], [3.965, 2.734, 24.469], [5.071, 0.983, 18.902], [3.448, 9.27, 16.462], [1.524, 2.733, 24.53], [9.238, 0.79, 20.437], [2.673, 4.482, 24.104], [9.173, 7.982, 22.515], [3.498, 0.75, 20.296], [0.085, 6.232, 23.005], [9.214, 9.737, 24.466], [2.492, 2.505, 20.48], [2.578, 6.174, 20.488], [5.272, 4.639, 18.579], [5.144, 6.127, 20.756], [6.474, 2.999, 16.927], [9.213, 2.737, 24.468], [6.772, 2.734, 24.523], [2.672, 0.982, 24.103], [6.453, 0.985, 22.704], [5.179, 2.892, 20.752], [7.919, 4.484, 24.097], [3.895, 4.486, 20.355], [1.524, 9.731, 24.528], [0.086, 2.734, 22.999], [9.176, 0.991, 22.512], [0.992, 2.735, 19.104], [6.306, 2.717, 18.964], [7.6, 1.183, 19.302], [6.185, 10.126, 17.266], [2.836, 0.449, 18.303], [2.672, 7.981, 24.105], [5.254, 8.109, 19.114], [1.249, 6.253, 18.937], [5.334, 6.235, 22.995], [6.449, 4.485, 22.706], [7.92, 7.983, 24.097], [7.906, 9.619, 20.677], [2.628, 3.868, 16.771], [3.925, 0.985, 22.518], [10.358, 9.653, 20.919], [6.773, 6.235, 24.521], [3.966, 9.737, 24.475], [9.194, 8.038, 20.283], [3.924, 7.988, 22.518], [3.662, 7.968, 20.386], [7.922, 0.985, 24.095], [1.201, 0.983, 22.714], [0.088, 9.732, 22.999], [2.528, 9.562, 20.545], [9.171, 4.69, 20.447], [10.465, 7.759, 18.74], [5.335, 2.734, 22.996], [1.114, 2.758, 17.084], [7.285, 5.835, 16.996], [0.022, 4.566, 18.954], [1.199, 4.485, 22.718], [1.526, 6.232, 24.536], [3.968, 6.235, 24.472], [10.087, 2.772, 20.834], [6.773, 9.735, 24.523], [2.658, 7.745, 18.46], [9.432, 10.292, 17.053], [9.17, 4.49, 22.513], [3.922, 4.488, 22.515], [9.214, 6.234, 24.477], [7.904, 6.402, 20.207], [1.201, 7.979, 22.716], [6.425, 9.85, 19.362], [5.334, 9.735, 23.0], [6.41, 6.49, 18.871], [8.699, 7.866, 15.847], [6.45, 7.985, 22.706], [4.603, 5.407, 13.427], [5.061, 9.823, 20.906], [1.685, 5.89, 12.859], [7.693, 8.364, 18.432], [3.24, 7.391, 16.542], [2.645, 4.225, 18.727], [5.827, 4.633, 16.386], [1.028, 9.661, 17.932], [4.143, 4.444, 15.471], [6.558, 5.027, 14.664], [10.406, 6.331, 20.885], [4.779, 3.203, 12.372], [4.935, 0.406, 15.017], [9.575, 5.48, 14.659], [1.638, 7.62, 13.901], [3.38, 6.99, 14.599], [7.449, 10.228, 14.933], [4.335, 0.455, 16.962], [7.989, 9.43, 16.601], [4.865, 6.593, 16.915], [1.971, 5.857, 16.904], [1.201, 8.017, 15.588], [7.697, 3.909, 19.522], [8.105, 6.305, 14.966], [0.134, 0.973, 19.061]]}, "structure_after_r2SCAN": {"cell_angstrom": [10.5, 10.5, 30.0], "elements": "O O O O O Si Si O O O O O O O Si O O Si O O O Si Si Si Si O O Si O O O Si O Si O O O O O O O Si O O O Si O Si O O Si Si O O Si O Si O O Si Si O O O Si O Si O O Si O Si O O O O Hf Hf O Hf Hf O O O O O O O O Hf O O Hf Hf O Hf O Hf Hf O O O Hf O Hf Hf O Hf O Hf O O O O Hf O Hf Hf O Hf O Hf O Hf O O O O O O O O O O O O O O O Hf Hf Hf O O Ca O O O Nb O Nb Ca O O O O O O Nb O O Nb Nb O O O O Nb O", "tags": "0001000011000001111000010111010011111001001001101011111011010011100111102112122122111112222121222111112112221121221212221112111222121122212121121111111111111111111111111", "positions_angstrom": [[8.595, 2.858, 5.464], [7.49, 2.323, 7.774], [4.572, 2.184, 8.059], [7.584, 7.233, 13.282], [8.938, 7.068, 8.715], [7.246, 3.088, 6.365], [4.482, 1.883, 6.469], [7.182, 4.684, 6.648], [7.56, 3.552, 12.016], [5.0, 10.464, 9.551], [0.291, 10.341, 8.129], [3.583, 8.041, 6.012], [9.866, 8.601, 6.422], [5.073, 6.066, 6.576], [10.054, 2.414, 6.066], [10.171, 4.198, 11.882], [1.24, 5.421, 10.196], [4.854, 1.581, 9.53], [3.522, 2.074, 10.301], [5.875, 2.416, 5.785], [7.478, 7.368, 6.614], [3.532, 6.531, 6.616], [8.811, 2.454, 8.696], [6.209, 0.065, 13.921], [6.568, 6.095, 7.151], [8.772, 3.712, 9.66], [2.787, 9.742, 10.791], [3.374, 2.538, 11.834], [2.935, 6.519, 8.137], [5.683, 5.99, 11.397], [10.207, 0.818, 5.728], [3.209, 9.513, 6.6], [2.208, 3.61, 11.941], [10.109, 9.383, 11.929], [0.665, 0.11, 12.159], [3.015, 1.203, 12.656], [9.002, 1.139, 9.622], [2.65, 5.409, 5.802], [6.499, 6.269, 8.772], [6.131, 2.155, 10.352], [4.184, 0.282, 6.224], [2.167, 3.931, 6.343], [3.812, 5.136, 9.827], [8.343, 9.506, 8.241], [10.048, 2.59, 7.676], [7.81, 6.846, 9.876], [4.004, 2.168, 16.647], [9.527, 10.202, 9.138], [8.394, 5.818, 10.918], [0.786, 3.398, 5.64], [4.89, 6.313, 10.117], [2.271, 10.33, 12.228], [10.019, 9.231, 10.307], [4.449, 7.841, 9.9], [1.154, 4.83, 11.762], [2.064, 4.099, 7.978], [3.84, 9.332, 9.654], [2.582, 9.208, 13.324], [1.741, 9.798, 6.004], [8.73, 4.274, 11.174], [8.673, 8.107, 7.446], [3.147, 9.31, 8.202], [0.201, 8.096, 12.674], [6.023, 9.33, 12.813], [7.35, 8.514, 12.338], [3.262, 2.797, 5.939], [2.335, 5.307, 9.048], [7.278, 8.109, 10.709], [6.529, 1.346, 12.946], [6.301, 2.545, 11.938], [8.584, 9.591, 12.384], [0.245, 10.005, 6.538], [4.176, 2.598, 24.279], [5.221, 0.866, 18.753], [3.631, 9.16, 16.336], [1.734, 2.597, 24.34], [9.42, 0.654, 20.252], [2.884, 4.347, 23.914], [9.384, 7.846, 22.325], [3.676, 0.624, 20.163], [0.295, 6.096, 22.815], [9.425, 9.602, 24.276], [2.687, 2.398, 20.301], [2.774, 6.037, 20.31], [5.443, 4.509, 18.386], [5.348, 5.99, 20.561], [6.629, 2.844, 16.744], [9.424, 2.601, 24.278], [6.983, 2.599, 24.332], [2.883, 0.846, 23.913], [6.664, 0.849, 22.514], [5.38, 2.775, 20.566], [8.13, 4.348, 23.907], [4.069, 4.351, 20.165], [1.734, 9.595, 24.338], [0.297, 2.598, 22.809], [9.386, 0.855, 22.322], [1.171, 2.594, 18.919], [6.495, 2.583, 18.79], [7.761, 1.054, 19.142], [6.308, 10.027, 17.1], [2.962, 0.356, 18.155], [2.883, 7.845, 23.915], [5.414, 7.983, 18.933], [1.397, 6.128, 18.792], [5.545, 6.099, 22.805], [6.659, 4.349, 22.516], [8.13, 7.848, 23.907], [8.088, 9.478, 20.483], [2.723, 3.784, 16.576], [4.136, 0.849, 22.328], [10.547, 9.523, 20.724], [6.983, 6.099, 24.331], [4.176, 9.601, 24.285], [9.384, 7.913, 20.112], [4.135, 7.853, 22.328], [3.843, 7.839, 20.227], [8.133, 0.849, 23.905], [1.412, 0.848, 22.524], [0.299, 9.596, 22.809], [2.723, 9.435, 20.41], [9.352, 4.554, 20.26], [10.629, 7.639, 18.549], [5.546, 2.598, 22.806], [1.243, 2.643, 16.893], [7.436, 5.688, 16.829], [0.197, 4.433, 18.768], [1.41, 4.349, 22.528], [1.736, 6.096, 24.346], [4.179, 6.099, 24.282], [10.277, 2.636, 20.636], [6.984, 9.599, 24.333], [2.806, 7.63, 18.313], [9.534, 10.233, 16.87], [9.381, 4.354, 22.323], [4.132, 4.352, 22.325], [9.425, 6.098, 24.287], [8.102, 6.274, 20.011], [1.412, 7.843, 22.526], [6.594, 9.727, 19.188], [5.545, 9.599, 22.81], [6.585, 6.373, 18.714], [8.819, 7.781, 15.675], [6.661, 7.85, 22.516], [4.756, 5.446, 13.365], [5.253, 9.694, 20.724], [1.675, 5.903, 12.807], [7.836, 8.246, 18.228], [3.401, 7.298, 16.446], [2.811, 4.107, 18.527], [5.95, 4.479, 16.252], [1.155, 9.551, 17.691], [4.279, 4.346, 15.31], [6.67, 4.922, 14.526], [10.609, 6.198, 20.679], [4.808, 3.202, 12.329], [4.979, 0.374, 14.887], [9.646, 5.363, 14.479], [1.684, 7.622, 13.878], [3.432, 6.958, 14.466], [7.521, 10.17, 14.783], [4.459, 0.389, 16.845], [8.107, 9.347, 16.427], [5.024, 6.475, 16.745], [2.093, 5.772, 16.727], [1.287, 8.019, 15.572], [7.883, 3.788, 19.312], [8.197, 6.198, 14.86], [0.298, 0.84, 18.866]]}, "run_times": ["melt and quench of 2 cells with the learned potential PET-MAD, 64 runs (169 atoms): 3,051 to 6,367 s each on 4 vCPUs (AMD EPYC).", "r²SCAN relaxation, 128 runs (169 atoms): 98 to 828 s each on 16 vCPUs (AMD EPYC, Intel Xeon).", "HSE06 single point, 3 runs (169 atoms): 492 to 898 s each on 16 vCPUs (AMD EPYC, Intel Xeon)."]}